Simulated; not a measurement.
{"formula": "Ga4Sb3As", "space_group": "I-42m", "property": "point defect", "of": {"defect": "As on Ga's site"}, "method": {"name": "HSE06 supercell at one k-point, with the atoms held where r²SCAN+rVV10 left them after a search in PBEsol, and corrected for its size", "program": "VASP 6.6.1, with our DFT code for the band gap and the permittivities, our DFT code for the step to the valence-band top, and pydefect 0.10.1 for the correction", "known_error": "This sort of defect wasn't checked systematically, but donors' levels deeper than 0.1 eV were 0.3 eV from measured ones on average, and anion vacancies' 0.5 eV. Any check of this hybrid's levels against measurement, here or in the notes, used r²SCAN's step from the supercell's highest filled level to the valence-band top. None was repeated with the hybrid's own step, which is used here. That step is calculated in our DFT code, and is taken to be the same in VASP."}, "notes": ["Only the nearest neighbours are listed, so longer bonds may be left out.", "The remaining notes are on the crystal's structure and ground state.", "Without spin–orbit coupling, a narrow gap in r²SCAN+rVV10 of a compound of Sb, Te, Hg or Tl can be too wide as well as too narrow.", "With spin–orbit coupling a gap in r²SCAN+rVV10 is usually too narrow, so it needn't be nearer the real one than the gap without."], "caution": "Some of these results are doubtful; see the notes after them.", "structure": {"cell": {"a": 5.991, "c": 11.97}, "sites": [["Ga", "8i", 0.2371, 0.2371, 0.3794], ["Sb", "2a", 0, 0, 0], ["Sb", "4d", 0, 0.5, 0.25], ["As", "2b", 0, 0, 0.5]], "relaxed_in": "r²SCAN+rVV10", "starting_structure": "a calculated one from the Open Quantum Materials Database"}, "values": {"host_band_gap_eV": 0.87, "stable_charges": [2, 1, 0], "further_charges_may_be_stable": true, "transition_levels": [{"charges": "+2/+1", "above_valence_band_eV": 0.15, "below_conduction_band_eV": 0.72}, {"charges": "+1/0", "above_valence_band_eV": 0.5, "below_conduction_band_eV": 0.37}]}, "ground_state": {"method": "r²SCAN+rVV10", "program": "our DFT code", "energy_above_hull_meV_per_atom": 15, "magnetic_order": "none"}, "notes_on_the_results": {"notes": ["Charges from +2 to 0 were calculated, in a supercell of 48 atoms whose images lie 11.2 Å apart. There, at one mean-value k-point, away from Γ, VASP relaxed seven defect structures with PBEsol, and then, with r²SCAN+rVV10, the best at each charge that the defect held. A relaxation stops, often at its first step in the second functional, once it is predicted to gain under 4 meV more in the first or 8 meV in the second, and that gain is counted. One that runs out of steps may have up to 50 meV left. The size correction (after Kumagai and Oba) uses a static permittivity of 14.6, from our DFT code's perturbation theory with r²SCAN. That functional gives this crystal a direct gap of only 0.52 eV, so the permittivity is a rough one, from a coarse k-mesh that avoids the points of high symmetry.", "VASP then ran HSE06 on three of the defect's structures and on the perfect cell, with the atoms held. Those are the states that were stable in r²SCAN or might become so, and the hybrid hasn't tested any other charge. The valence-band top is the perfect cell's highest level, moved by HSE06's own step from its k-point to the true top, and the gap of 0.9 eV is HSE06's by our DFT code. These values leave out spin–orbit coupling, which narrows the ground state's gap by 0.19 eV. The step from the perfect cell's highest filled level to the valence-band top is 0.24 eV, by two HSE06 runs in our DFT code on r²SCAN+rVV10's structures: the perfect supercell at its one k-point, and the crystal's own cell on a k-mesh. Having only one k-point shifts that level, usually downwards through the exact exchange, and counting the step from it cancels that error.", "As the Fermi level rises through the gap, the defect's charge goes from +2 to +1, then 0. (+2/+1) lies 0.15 eV above the valence-band top and 0.72 eV below the conduction-band bottom. (+1/0) lies 0.50 eV above the valence-band top and 0.37 eV below the conduction-band bottom. No negative state was found to be stable in the gap.", "Counting from the valence-band top, the study from r²SCAN+rVV10's energies, in the same gap, has (+2/+1) at 0.04 eV; (+1/0) at 0.41 eV.", "At a charge of +2, it has 1 As at 2.53 Å and 3 Sb at 2.69 Å, where Ga had 1 As at 2.47 Å and 3 Sb at 2.63 to 2.65 Å. At a charge of +1, with one unpaired electron and 73% of the atoms' spin on two As and three Sb, it has 1 As at 2.60 Å and 3 Sb at 2.71 to 2.73 Å, where Ga had 1 As at 2.47 Å and 3 Sb at 2.63 to 2.65 Å. At a charge of 0, it has 1 As at 2.65 Å and 3 Sb at 2.73 to 2.76 Å, where Ga had 1 As at 2.47 Å and 3 Sb at 2.63 to 2.65 Å.", "No run was made at a negative charge, since the search stops where PBEsol shows no level of the defect's own for more electrons, so such a state isn't ruled out. That near the valence-band top, and at so high a charge, (+2/+1) may not lie in the gap at all, given the error of the correction for the cell's size."]}, "run_times": {"this_property": ["Our DFT code, r²SCAN single point, 2 runs (8 atoms): 8 s (75 k-points) and 8 s (200 k-points) on 4 vCPUs (Intel Xeon 6975P-C).", "Our DFT code, r²SCAN single point with band energies, 3 runs (8 atoms): from 7 s (147 k-points, bands at 3 k-points) to 19 s (147 k-points, bands at 70 k-points) on 4 vCPUs, summing to 34 s.", "Our DFT code, HSE06 single point with band energies (8 atoms, 75 k-points, bands at 1 k-point): 43 s on 16 vCPUs (AMD EPYC).", "Our DFT code, r²SCAN DFPT permittivity and Born charges with their ground state (8 atoms, 75 k-points): 12 min on 4 vCPUs (AMD EPYC).", "Our DFT code, r²SCAN DFPT Γ-point phonons with their ground state (8 atoms, 75 k-points): 5.8 min on 16 vCPUs (AMD EPYC).", "pydefect, finite-size charge corrections, 7 runs: 2 to 3 s each on 4 vCPUs (AMD EPYC), summing to 16 s.", "Our DFT code, HSE06 single point of the perfect supercell for the step to the valence-band top (48 atoms, 1 k-point): 10 s on 16 vCPUs (Intel Xeon).", "Our DFT code, HSE06 single point with band edges for the step to the valence-band top (8 atoms, 125 k-points): 8 s on 16 vCPUs (Intel Xeon).", "Its runs, timed or not, include those on the perfect crystal, and the semilocal search for the defect's structures."]}}